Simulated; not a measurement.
{"formula": "Ag3AuSe2", "space_group": "I4_132", "property": "Mössbauer parameters", "of": {"nucleus": "197Au"}, "method": {"name": "r²SCAN", "program": "dft", "known_error": "Those of linear gold(I) were 11 to 38% too small, and those of square-planar gold(III) up to 1.9 mm/s off, most of all where the measured one is near zero."}, "notes": ["Spin–orbit coupling is left out, which can move the gradients at and beside Au. In our tests it moved some heavy elements' by next to nothing, and Bi's in Bi₂Se₃ by over half.", "The remaining notes are on the crystal's structure and ground state.", "r²SCAN puts Cu's and Ag's filled d levels too high, so such a compound's gap is typically 0.6 to 1.1 eV too narrow, and can close."], "caution": "The crystal's structure or ground state is in some doubt; see the notes after the results.", "structure": {"cell": {"a": 10.036}, "sites": [["Ag", "24f", 0.3708, 0, 0.25], ["Au", "8a", 0.125, 0.125, 0.125], ["Se", "16e", 0.2675, 0.2675, 0.2675]], "relaxed_in": "r²SCAN", "starting_structure": "a measured one from the Crystallography Open Database"}, "values": {"sites": {"Au": {"isomer_shift_mm_per_s": null, "quadrupole_splitting_mm_per_s": -4.24, "Vzz_1e21_V_per_m2": -40.0, "asymmetry": 0, "Vzz_axis": "along ⟨111⟩ (towards a neighbouring Se)"}}}, "ground_state": {"method": "r²SCAN", "program": "dft", "energy_above_hull_meV_per_atom": 0, "magnetic_order": "none"}, "notes_on_the_results": {"notes": ["The parameters are for atoms at rest. Velocities are for the γ ray of 77.3 keV. The splitting has the sign of eQVzz, for the ground level's tabulated quadrupole moment Q of +547 mb (Stone, IAEA, INDC(NDS)-0833, 2021).", "At Au the isomer shift comes out as +1.94 mm/s.", "By Löwdin's projections in the DFT code, Au's d orbitals hold 9.71 electrons, and dxy + dx²−y² − (dxz + dyz)/2 − dz² is +0.19, with z along the axis of Vzz. These counts move charge from anions to cations, so they compare only between sites with like neighbours, and to about 0.03 electron. A positive imbalance makes Vzz more positive, but uneven p orbitals, which aren't counted, often outweigh it.", "The isomer shift is against a source in Pt, from the density at the nucleus by a straight line that is fitted to the measured shifts of 12 sites. It misses those by nearly a fifth of their range, so the shift isn't given as a value.", "The remaining notes are on the crystal's structure and ground state.", "The ground state's band edges weren't searched for again with spin–orbit coupling, so its gap with that may be too wide."]}, "run_times": {"this_property": ["r²SCAN single point with electric field gradients (24 atoms, 5×5×5 k-mesh): 88 s on 4 vCPUs (Intel Xeon).", "r²SCAN single point (24 atoms, 5×5×5 k-mesh): 70 s on 4 vCPUs (AMD EPYC).", "Together these used 11 vCPU-minutes."]}}